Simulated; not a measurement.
{"formula": "TiNbO4", "space_group": "C2/m", "property": "Bader charges", "method": {"name": "r²SCAN+U (U = 1.4 eV on Ti), with Bader's analysis of the density", "program": "our DFT code", "known_error": "In our tests on over 100 crystals, our DFT code's and VASP's mean charges of an element differed by 0.01 e in the median, and by about 0.3 e at most, in perchlorates, where our DFT code's match a calculation with all the electrons."}, "notes": ["Sites are numbered by element in the order of the structure's list, and are given only where an element's atoms differ by 0.05 e or more.", "A Bader charge is not an oxidation state: in a salt it's usually smaller, and in an alloy it also counts how the atoms share the space.", "Our own script averages the atoms' charges, and gives any maximum of the density on a bond between two like atoms of a non-metal or metalloid to those atoms.", "The remaining notes are on the crystal's structure and ground state.", "r²SCAN+U can choose the wrong magnetic order, or give one to a crystal that really has none.", "A U can give moments to a compound with one d electron that really has none, as it does the metal SrVO₃, and VO₂, whose ions really pair."], "structure": {"cell": {"a": 12.516, "b": 3.92, "c": 6.696, "beta": 106.3}, "sites": [["Ti", "4i", 0.202, 0, 0.3055], ["Nb", "4i", 0.1031, 0, 0.7236], ["O", "4i", 0.0536, 0, 0.362], ["O", "4i", 0.1375, 0, 0.0056], ["O", "4i", 0.2524, 0, 0.6403], ["O", "4i", 0.3688, 0, 0.3023]], "relaxed_in": "r²SCAN+U (U = 1.4 eV on Ti)", "starting_structure": "a calculated one from the Alexandria database"}, "values": {"mean_charges_e": {"Ti": 2.12, "Nb": 2.83, "O": -1.24}, "charges_of_unlike_sites_e": {"O1": -1.23, "O2": -1.14, "O3": -1.32, "O4": -1.26}, "mean_basin_volumes_Å3": {"Ti": 8.2, "Nb": 9.6, "O": 14.9}}, "ground_state": {"method": "r²SCAN+U", "program": "our DFT code", "energy_above_hull_meV_per_atom": 0, "magnetic_order": "antiferromagnetic"}, "run_times": {"this_property": ["Our DFT code, r²SCAN+U single point with Bader charges (24 atoms, 144 k-points, spin-polarised): 58 s on 16 vCPUs (AMD EPYC)."]}}